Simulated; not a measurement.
{"formula": "Na4PbO4", "space_group": "P-1", "property": "electric field gradients and quadrupole couplings", "method": {"name": "r²SCAN", "program": "dft", "known_error": "In our tests on 74 crystals, 83 quadrupole couplings of various elements lay typically 10% from the measured ones, and within 25% four times in five, though small ones can be far off."}, "notes": ["The gradients are for atoms at rest. Vzz is the tensor's principal value of largest size. A coupling is the size of eQVzz/h, for the isotope's tabulated quadrupole moment Q (Stone, IAEA, INDC(NDS)-0833, 2021). A site's number counts its element's sites in the structure's order.", "Spin–orbit coupling is left out, which can move the gradients at and beside Pb. In our tests it moved some heavy elements' by next to nothing, and Bi's in Bi₂Se₃ by over half.", "We haven't compared a gradient at Pb with measurement, so the known error doesn't cover it.", "The remaining notes are on the crystal's structure and ground state.", "The gap in r²SCAN is typically 20 to 30% too narrow, by our tests."], "caution": "The crystal's structure or ground state is in some doubt; see the notes after the results.", "values": {"sites": {"Na1": {"Vzz_1e21_V_per_m2": -1.02, "asymmetry": 0.35, "Vzz_axis": "towards a neighbouring O", "isotope": "23Na", "quadrupole_coupling_size_MHz": 2.56, "highest_NQR_line_MHz": 1.3}, "Na2": {"Vzz_1e21_V_per_m2": 0.93, "asymmetry": 0.38, "Vzz_axis": "towards a neighbouring O", "isotope": "23Na", "quadrupole_coupling_size_MHz": 2.34, "highest_NQR_line_MHz": 1.2}, "Na3": {"Vzz_1e21_V_per_m2": 1.15, "asymmetry": 0.33, "Vzz_axis": "at 14° to its shortest bond (to O)", "isotope": "23Na", "quadrupole_coupling_size_MHz": 2.88, "highest_NQR_line_MHz": 1.47}, "Na4": {"Vzz_1e21_V_per_m2": -1.63, "asymmetry": 0.37, "Vzz_axis": "at 46° to its shortest bond (to O)", "isotope": "23Na", "quadrupole_coupling_size_MHz": 4.11, "highest_NQR_line_MHz": 2.1}, "Pb": {"Vzz_1e21_V_per_m2": -13.2, "asymmetry": 0.26}, "O1": {"Vzz_1e21_V_per_m2": 11.0, "asymmetry": 0.16, "isotope": "17O", "quadrupole_coupling_size_MHz": 6.8, "highest_NQR_line_MHz": 2.03}, "O2": {"Vzz_1e21_V_per_m2": 11.3, "asymmetry": 0.16, "isotope": "17O", "quadrupole_coupling_size_MHz": 7.02, "highest_NQR_line_MHz": 2.1}, "O3": {"Vzz_1e21_V_per_m2": 14.1, "asymmetry": 0.02, "isotope": "17O", "quadrupole_coupling_size_MHz": 8.74, "highest_NQR_line_MHz": 2.62}, "O4": {"Vzz_1e21_V_per_m2": 11.5, "asymmetry": 0.05, "isotope": "17O", "quadrupole_coupling_size_MHz": 7.1, "highest_NQR_line_MHz": 2.13}}}, "structure": {"cell": {"a": 5.931, "b": 5.936, "c": 8.965, "alpha": 70.93, "beta": 82.49, "gamma": 68.76}, "sites": [["Na", "2i", 0.2214, 0.1121, 0.2054], ["Na", "2i", 0.2357, 0.9808, 0.5677], ["Na", "2i", 0.2461, 0.564, 0.4086], ["Na", "2i", 0.2518, 0.7481, 0.9949], ["Pb", "2i", 0.225, 0.3389, 0.7709], ["O", "2i", 0.0107, 0.1155, 0.8041], ["O", "2i", 0.0147, 0.685, 0.6225], ["O", "2i", 0.3419, 0.348, 0.9734], ["O", "2i", 0.4915, 0.1996, 0.6146]], "relaxed_in": "r²SCAN", "starting_structure": "a calculated one from the Materials Project"}, "ground_state": {"method": "r²SCAN", "program": "dft", "energy_above_hull_meV_per_atom": 22, "magnetic_order": "none"}, "notes_on_the_results": {"notes": ["The remaining notes are on the crystal's structure and ground state.", "Learned potentials relaxed some other structures of this formula and put them higher, and DFT didn't calculate them, so one may still be lower."]}, "run_times": {"this_property": ["r²SCAN single point with electric field gradients (18 atoms, 168 k-points): 10 s on 16 vCPUs (AMD EPYC)."]}}